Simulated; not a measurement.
{"formula": "MgTaB4", "space_group": "P6/mmm", "property": "relaxed structure and formation energy", "method": {"name": "r²SCAN", "program": "our DFT code", "known_error": "On alloys and other crystals with few anions or none in our tests, it missed measured formation enthalpies by 0.05 eV per atom and volumes by 1.5% on average. Its competing phases and elements may have used any of our builds. Put on one zero, their energies agreed within 0.13 meV per atom in nine of ten, but about one magnetic run in fifty ended in another state."}, "notes": ["A learned potential took the relaxation's first steps, and DFT finished it. No distortion of lower symmetry was looked for, except any that an order of spins or orbitals brings, so the crystal may be unstable against one.", "The values with spin–orbit coupling rest on a further run, with no atom moved. All the others leave it out.", "The hull is built from a list of measured and predicted phases of these elements, in the same method. Most of those were relaxed by a learned potential and then loosely by DFT, which in a few left the potential's cell as it was.", "In our tests the cohesive energies of 22 transition metals missed by 0.4 eV per atom on average, and a compound carries its elements' errors in proportion.", "The states at the Fermi level are averaged over about 0.1 eV.", "The formation energy is relative to hcp Mg, bcc Ta and α-rhombohedral B."], "values": {"formation_energy_eV_per_atom": -0.507, "energy_above_hull_meV_per_atom": 36, "cohesive_energy_eV_per_atom": 6.25, "band_gap_eV": 0.0, "states_at_fermi_level_per_eV_per_atom": 0.28, "unenhanced_sommerfeld_coefficient_mJ_per_K2_per_mol_of_atoms": 0.66, "density_g_per_cm3": 7.35, "volume_Å3_per_atom": 9.35, "magnetic_order": "none", "formation_energy_with_spin_orbit_eV_per_atom": -0.505, "band_gap_with_spin_orbit_eV": 0.0, "states_at_fermi_level_with_spin_orbit_per_eV_per_atom": 0.29, "dimensions_of_bonding": 3, "is_polar": false, "nearest_neighbours_Å": {"B–B": 1.75, "Ta–B": 2.45, "Mg–B": 2.52}, "neighbours": {"Mg": "12 B at 2.52 Å and 6 Mg at 3.04 Å", "Ta": "12 B at 2.45 Å and 6 Ta at 3.04 Å", "B": "3 B at 1.75 Å, 3 Ta at 2.45 Å and 3 Mg at 2.52 Å"}, "shortest_distances_of_other_pairs_Å": {"Mg–Ta": 3.51}, "lowest_mixture_of_other_formulas": [{"formula": "MgTa2B6", "space_group": "R-3m", "share_of_atoms": 0.75, "formation_energy_eV_per_atom": -0.664, "structure_is_from": "our own calculations"}, {"formula": "MgB2", "space_group": "P6/mmm", "share_of_atoms": 0.25, "formation_energy_eV_per_atom": -0.182, "structure_is_from": "the Materials Project"}], "energy_above_that_mixture_meV_per_atom": 36}, "structure": {"cell": {"a": 3.038, "c": 7.02}, "sites": [["Mg", "1a", 0, 0, 0], ["Ta", "1b", 0, 0, 0.5], ["B", "4h", "1/3", "2/3", 0.2571]], "relaxed_in": "r²SCAN", "before_relaxation": {"source": "a calculated one, made by putting other elements into a structure from the Materials Project or the Crystallography Open Database and relaxing it with the learned potential PET-OMat", "space_group": "P6/mmm", "cell": {"a": 3.051, "c": 7.002}, "sites": [["Mg", "1a", 0, 0, 0], ["Ta", "1b", 0, 0, 0.5], ["B", "4h", "1/3", "2/3", 0.2568]]}}, "repeats": [{"of": "relaxation and ground state", "report": ["VASP relaxed MgTaB₄ again in r²SCAN, from our DFT code's structure but with its own starting spins, with VASP's own PAW files and energies of the elements. Our DFT code's values are in brackets.", "It has space group P6/mmm, with a = 3.037 Å (3.038 Å), c = 7.006 Å (7.020 Å), and no atom shifted by more than 0.005 Å within the cell.", "Formation energy: −0.514 eV per atom (−0.507).", "Volume: 9.33 Å³ per atom (9.35).", "Gap: 0.00 eV (0.00)."], "run_times": {"this_calculation": ["The learned potential PET-OMat, finite-difference Hessian to precondition DFT's relaxation, 2 runs (6 atoms): 9 to 10 s each on 4 vCPUs (AMD EPYC)."]}}], "notes_on_the_results": {"notes": ["Another structure of this formula, one from OQMD in space group Immm, is level with the crystal, and its volume is about 2% smaller.", "No lower state came from starting with parallel or opposed spins."]}, "run_times": {"relaxation_and_ground_state": ["The learned potential PET-MAD, first guess at the structure, which DFT may not use (6 atoms): 11 s on 4 vCPUs (AMD EPYC).", "Our DFT code, r²SCAN single point, 9 runs: from 3 s (6 atoms, 256 k-points, spin-polarised) to 11 s (12 atoms, 432 k-points, spin-polarised, light settings) on 4 vCPUs, summing to 55 s.", "Our DFT code, r²SCAN relaxation, 2 runs (6 atoms): 9 s (1,792 k-points, 5 steps) and 10 s (864 k-points, 6 steps) on 4 vCPUs.", "Our DFT code, r²SCAN single point with band energies (6 atoms, 1,014 k-points, bands at 320 k-points): 15 s on 4 vCPUs (Intel Xeon Platinum 8124M).", "Our DFT code, r²SCAN single point with density of states (6 atoms, 400 k-points, 3,200-point k-mesh for the density of states): 4 s on 4 vCPUs (Intel Xeon 6975P-C).", "Our DFT code, r²SCAN+SOC single point with density of states (6 atoms, 400 k-points, 3,200-point k-mesh for the density of states): 14 s on 4 vCPUs (Intel Xeon Platinum 8488C).", "Together these used 7.9 vCPU-minutes."]}}